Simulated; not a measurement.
{"formula": "Co3Mn2Cr3O16", "space_group": "Cm", "property": "magnetic ground state among collinear orders", "method": {"name": "r²SCAN+U (U = 2.3 eV on Co, 1.7 eV on Mn and 1 eV on Cr)", "program": "dft", "known_error": "On oxides and halides with a U in our tests, it told rightly whether a magnet has a net moment or is an antiferromagnet in 158 of 184, missed measured ordered moments by 0.3 μB on average, and gave an order to 10 of 11 that really have none. Its competing phases and elements may have used any of our builds. Put on one zero, their energies agreed within 0.13 meV per atom in nine of ten, but about one magnetic run in fifty ended in another state."}, "notes": ["The moments are spins alone, and a site's is that within a sphere whose radius is about 0.4 of its atom's shortest bond.", "A label such as Co1 counts that element's sites, in the structure's order.", "In our tests on oxides, the gap in r²SCAN with a U missed measured ones by 0.5 eV on average, and was about as often too wide as too narrow."], "caution": "Some of these results are doubtful; see the notes after them.", "values": {"magnetic_order": "ferromagnetic", "kind_of_order_is_decided_in_this_method": true, "net_moment_μB_per_formula_unit": 15.0, "magnetisation_T": 0.73, "site_moments_μB": {"Co1": 1.21, "Co2": 1.18, "Mn1": 2.7, "Mn2": 2.69, "Cr1": 1.69, "Cr2": 1.71, "O2": 0.05, "O3": -0.07, "O4": -0.11, "O5": -0.07, "O6": -0.15, "O7": -0.14, "O9": -0.13, "O10": -0.09, "O11": -0.15, "O12": -0.13}, "list_of_orders": [{"order": "parallel spins", "energy_meV_per_magnetic_atom": 0}, {"order": "spins opposed in none of the Co2–Co2 pairs at 2.80 Å, none of the Co1–Mn2 pairs at 2.81 Å, none of the Co2–Cr1 pairs at 2.81 Å, none of the Co1–Cr2 pairs at 2.83 Å, none of the Co2–Mn1 pairs at 2.83 Å, none of the Cr2–Mn1 pairs at 3.40 Å, all of the Cr1–Mn2 pairs at 3.41 Å and none of the Cr2–Mn1 pairs at 3.46 Å", "energy_meV_per_magnetic_atom": 3.3}, {"order": "parallel spins on Co2, Mn1, Mn2, Cr1 and Cr2 with Co1 opposed", "energy_meV_per_magnetic_atom": 5.2}, {"order": "spins opposed in all of the Co2–Co2 pairs at 2.80 Å, none of the Co1–Mn2 pairs at 2.81 Å, half of the Co2–Cr1 pairs at 2.81 Å, half of the Co1–Cr2 pairs at 2.83 Å, half of the Co2–Mn1 pairs at 2.83 Å, half of the Cr2–Mn1 pairs at 3.40 Å, none of the Cr1–Mn2 pairs at 3.41 Å and half of the Cr2–Mn1 pairs at 3.46 Å", "energy_meV_per_magnetic_atom": 15.7}, {"order": "Co and Cr opposed to Mn (spins opposed in none of the Co2–Co2 pairs at 2.80 Å, all of the Co1–Mn2 pairs at 2.81 Å, none of the Co2–Cr1 pairs at 2.81 Å, none of the Co1–Cr2 pairs at 2.83 Å, all of the Co2–Mn1 pairs at 2.83 Å, all of the Cr2–Mn1 pairs at 3.40 Å, all of the Cr1–Mn2 pairs at 3.41 Å and all of the Cr2–Mn1 pairs at 3.46 Å)", "energy_meV_per_magnetic_atom": 24}]}, "structure": {"cell": {"a": 9.785, "b": 5.669, "c": 8.665, "beta": 89.92}, "sites": [["Co", "2a", 0, 0, 0], ["Co", "4b", 0.0853, 0.2526, 0.5039], ["Mn", "2a", 0.5057, 0, 0.2346], ["Mn", "2a", 0.84, 0, 0.7307], ["Cr", "2a", 0.3328, 0, 0.5122], ["Cr", "4b", 0.251, 0.248, 0.0103], ["O", "2a", 0.007, 0, 0.6119], ["O", "2a", 0.1656, 0, 0.896], ["O", "2a", 0.1654, 0, 0.3962], ["O", "2a", 0.3455, 0, 0.1052], ["O", "2a", 0.508, 0, 0.6145], ["O", "2a", 0.6515, 0, 0.3757], ["O", "2a", 0.6968, 0, 0.8747], ["O", "2a", 0.8432, 0, 0.1172], ["O", "4b", 0.0893, 0.2544, 0.1108], ["O", "4b", 0.2564, 0.2511, 0.6091], ["O", "4b", 0.4119, 0.2822, 0.8714], ["O", "4b", 0.4324, 0.218, 0.3745]], "relaxed_in": "r²SCAN+U (U = 2.3 eV on Co, 1.7 eV on Mn and 1 eV on Cr)", "starting_structure": "a calculated one from the Materials Project"}, "ground_state": {"method": "r²SCAN+U", "program": "dft", "energy_above_hull_meV_per_atom": 175}, "notes_on_the_results": {"notes": ["By their coarse meshes of k-points, the list's energies can be several meV off.", "This is the lowest state found from 56 collinear starts. The list's distances and energies, per Co or Mn or Cr atom, are from rougher runs with fewer k-points, on the structure relaxed from parallel spins. With the two compared states relaxed and with the full k-points, the best other state lies 2.5 meV per Co or Mn or Cr atom higher. The list leaves out further states, from +6.0 up.", "The electrons with a U may settle in several states, and this is the lowest that a search found in this cell. A run that starts from free atoms' orbitals, with high parallel spins, ends instead in a metal. That lies 107 meV per atom above the lowest state that a search of the orbitals finds, with both on a starting guess that a learned potential had relaxed and DFT hadn't."]}}